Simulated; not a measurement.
{"formula": "Pt3Ga", "space_group": "Pm-3m", "property": "optical response and colour of a metal", "method": {"name": "r²SCAN", "program": "dft", "known_error": "In our tests on 21 metals, its reflectance near 633 nm missed the measured one by 4 percentage points in the median, but by 19 to 28 in copper, TiN and AuAl₂, and in an earlier test by 38 in VN."}, "notes": ["The spectrum is that of independent particles, without local fields or spin–orbit coupling. The free electrons' damping isn't calculated, but taken as 0.1 eV. The transitions between bands are smeared by 0.1 eV, and their lifetimes, which would smooth peaks and dips, are left out.", "A reflectance is a flat surface's at normal incidence, and the colour is that of its mirror reflection in daylight. They and ε are means over polarisations. The film is free-standing and has that mean ε, and the sunlight is AM1.5G. The sphere is far smaller than the wavelength, and a value for a range is a mean over photon energy.", "The lowest plasmon is taken as the first energy at which ε₁ rises through zero with an ε₂ under 2, or under 5 if that zero is sharp. The strongest peak of energy loss can lie far higher. Over 8 eV ε₁ often grazes zero, so the plasmon can be many eV wide, and another zero could have counted. Its energy hasn't been tested against measurement.", "The remaining notes are on the crystal's structure and ground state.", "A real form can lie above another if it is made at high pressure or temperature. DFT can also misrank two forms, as r²SCAN puts rutile above anatase, and hcp Co above bcc."], "values": {"unscreened_plasma_energy_of_free_electrons_eV": 4.16, "lowest_plasmon_eV": 21.28, "interband_onset_eV": null, "reflectance_percent": {"450 nm": 68, "550 nm": 64, "633 nm": 63, "650 nm": 62}, "permittivity_at_633_nm": {"ε1": 16, "ε2": 46}, "interband_ε2": {"0.5 eV": 9.8, "0.75 eV": 18, "1 eV": 26, "1.25 eV": 28, "1.5 eV": 28, "2 eV": 46, "3 eV": 16, "5 eV": 6.2}, "colour_CIELAB": {"L*": 84, "a*": 0, "b*": -2, "C*": 2}, "sunlight_absorbed_by_an_opaque_piece_percent": 41, "daylight_through_a_10_nm_film_percent": 9, "absorption_of_a_small_sphere_in_water_um2_per_um3": {"400 to 700 nm": 8.8, "700 to 1350 nm": 2.8}, "mean_interband_ε2_from_800_to_2500_nm": 23}, "structure": {"cell": {"a": 3.908}, "sites": [["Pt", "3c", 0, 0.5, 0.5], ["Ga", "1a", 0, 0, 0]], "relaxed_in": "r²SCAN", "starting_structure": "a calculated one from the Materials Project"}, "ground_state": {"method": "r²SCAN", "program": "dft", "energy_above_hull_meV_per_atom": 21, "magnetic_order": "none"}, "notes_on_the_results": {"notes": ["The mean ε₁ first rises through zero at 0.62 eV, but with an ε₂ of 19 that is too damped to count as a plasmon. The lowest zero that is sharp, or has little loss, is the plasmon at 21.28 eV.", "Up to 8 eV, the mean ε₂ of the transitions between bands has local peaks of 46 at 2.0 eV, 7.7 at 5.4 eV and 7.3 at 7.1 eV. It is already over 1 at 0.3 eV, the lowest energy that is looked at, so no onset is given. A clear window, in which it stays under 1 just above the plasmon, is looked for only where the plasmon lies under 5 eV.", "Between 0.5 and 5 eV, a small sphere of it in water absorbs with its most prominent peak at 4.96 eV, where its cross-section for each volume is 78 μm² per μm³ and ε is −1.7 + 6.3i. The sphere's plasmon needs ε₁ near −3.5 and a small ε₂.", "The remaining notes are on the crystal's structure and ground state.", "The crystal lies 21 meV per atom above another structure of this formula, a measured one (COD 1523390) in space group P4/mbm."]}, "run_times": {"this_property": ["r²SCAN single point with independent-particle optics (4 atoms, 11×11×11 k-mesh, 34 empty bands): 86 s on 4 vCPUs (AMD EPYC)."]}}